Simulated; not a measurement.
{"formula": "Ag2Au3Zn6", "space_group": "Cmmm", "property": "relaxed structure and formation energy", "method": {"name": "r²SCAN", "program": "dft", "known_error": "On alloys and other crystals with few anions or none in our tests, it missed measured formation enthalpies by 0.05 eV per atom and volumes by 1.5% on average. Its competing phases and elements may have used any of our builds. Put on one zero, their energies agreed within 0.13 meV per atom in nine of ten, but about one magnetic run in fifty ended in another state."}, "notes": ["A learned potential took the relaxation's first steps, and DFT finished it. No distortion of lower symmetry was looked for, except any that an order of spins or orbitals brings, so the crystal may be unstable against one.", "The values with spin–orbit coupling rest on a further run, with no atom moved. All the others leave it out.", "The hull is built from a list of measured and predicted phases of these elements, in the same method. Most of those were relaxed by a learned potential and then loosely by DFT, which in a few left the potential's cell as it was.", "In our tests the cohesive energies of 22 transition metals missed by 0.4 eV per atom on average, and a compound carries its elements' errors in proportion.", "The states at the Fermi level are averaged over about 0.1 eV.", "A label such as Au1 counts that element's sites, in the structure's order.", "The formation energy is relative to fcc Ag, fcc Au and hcp Zn.", "Our list of phases has no other structure of this formula, so none was compared."], "structure": {"cell": {"a": 8.473, "b": 14.706, "c": 2.858}, "sites": [["Ag", "4g", 0.2156, 0, 0], ["Au", "2c", 0.5, 0, 0.5], ["Au", "4i", 0, 0.2464, 0], ["Zn", "4j", 0, 0.0934, 0.5], ["Zn", "8q", 0.2034, 0.3451, 0.5]], "relaxed_in": "r²SCAN", "before_relaxation": {"source": "a calculated one from the Alexandria database", "space_group": "Cmmm", "cell": {"a": 8.615, "b": 15.225, "c": 2.846}, "sites": [["Ag", "4g", 0.213, 0, 0], ["Au", "2c", 0.5, 0, 0.5], ["Au", "4i", 0, 0.2467, 0], ["Zn", "4j", 0, 0.0956, 0.5], ["Zn", "8q", 0.1995, 0.3474, 0.5]]}}, "values": {"formation_energy_eV_per_atom": -0.071, "energy_above_hull_meV_per_atom": 98, "cohesive_energy_eV_per_atom": 2.33, "band_gap_eV": 0.0, "states_at_fermi_level_per_eV_per_atom": 0.25, "unenhanced_sommerfeld_coefficient_mJ_per_K2_per_mol_of_atoms": 0.58, "density_g_per_cm3": 11.18, "volume_Å3_per_atom": 16.18, "magnetic_order": "none", "formation_energy_with_spin_orbit_eV_per_atom": -0.075, "band_gap_with_spin_orbit_eV": 0.0, "states_at_fermi_level_with_spin_orbit_per_eV_per_atom": 0.25, "dimensions_of_bonding": 3, "is_polar": false, "nearest_neighbours_Å": {"Au–Zn": 2.67, "Ag–Zn": 2.7, "Ag–Au": 2.8}, "neighbours": {"Ag": "8 Zn (4 at 2.70 and 4 at 2.77 Å), 2 Au at 2.80 Å and 2 Ag at 2.86 Å", "Au1": "4 Ag at 2.80 Å, 4 Zn at 2.86 Å and 2 Au at 2.86 Å", "Au2": "10 Zn (6 at 2.67 and 4 at 3.19 Å) and 2 Au at 2.86 Å", "Zn1": "2 Au at 2.67 Å, 5 Zn (2 at 2.67, 1 at 2.75 and 2 at 2.86 Å) and 4 Ag at 2.70 Å", "Zn2": "5 Au (2 at 2.67, 1 at 2.86 and 2 at 3.19 Å), 4 Zn (1 at 2.67, 2 at 2.86 and 1 at 2.91 Å) and 2 Ag at 2.77 Å"}, "lowest_mixture_of_other_formulas": [{"formula": "AuZn3", "space_group": "Pm-3n", "share_of_atoms": 0.364, "formation_energy_eV_per_atom": -0.18, "structure_is_from": "the Materials Project"}, {"formula": "AgAuZn2", "space_group": "Fm-3m", "share_of_atoms": 0.364, "formation_energy_eV_per_atom": -0.158, "structure_is_from": "the Materials Project"}, {"formula": "AgAuZn", "space_group": "P6_3/mmc", "share_of_atoms": 0.273, "formation_energy_eV_per_atom": -0.169, "structure_is_by_analogy": true}], "energy_above_that_mixture_meV_per_atom": 98}, "notes_on_the_results": {"notes": ["No lower state came from starting with parallel spins."]}, "run_times": {"relaxation_and_ground_state": ["The learned potential PET-MAD, first guess at the structure, which DFT may not use (11 atoms): 11 s on 4 vCPUs (Intel Xeon).", "r²SCAN single point, 5 runs (11 atoms): from 11 s (192 k-points, light settings) to 26 s (480 k-points) on 4 vCPUs (Intel Xeon), summing to 92 s.", "r²SCAN relaxation, 2 runs (11 atoms): 9 s (480 k-points, 5 steps) and 11 s (216 k-points, 6 steps) on 16 vCPUs.", "r²SCAN single point with band energies (11 atoms, 240 k-points, bands at 226 k-points): 20 s on 16 vCPUs (Intel Xeon).", "r²SCAN single point with density of states (11 atoms, 108 k-points, 864-point k-mesh for the density of states): 7 s on 16 vCPUs (AMD EPYC).", "r²SCAN+SOC single point with density of states (11 atoms, 108 k-points, 864-point k-mesh for the density of states): 44 s on 16 vCPUs (Intel Xeon).", "Together these used 31 vCPU-minutes."]}}